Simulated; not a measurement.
{"formula": "FeIrZn", "space_group": "Cmcm", "property": "plasma frequency and Fermi velocity", "method": {"name": "r²SCAN", "program": "The DFT code and BoltzTraP2 26.3.1", "known_error": "In our tests on 28 metals, its plasma frequencies missed the measured ones by 13% in the median and were mostly too high, most of all in the magnets Fe and FeSn, at 1.7 and 2.6 times the measured."}, "notes": ["BoltzTraP2 interpolated the bands from 2629 irreducible k-points. The sums over the Fermi surface are at 300 K, without spin–orbit coupling, averaged over magnetic domains. The plasma frequency is Drude's, unscreened. All electrons are taken to have one mean free path λ, which isn't calculated. Correlations that make electrons heavier are left out.", "These are the figures of the magnetic order that is given, and can change much with that order.", "The remaining notes are on the crystal's structure and ground state.", "r²SCAN puts the magnetic metals Cr, Fe and Co too low in energy beside many of their compounds, so one that has been made can seem unstable, most of all where that element is among its competing phases.", "r²SCAN can give a metal moments that are too large, or that the real one lacks, and can choose the wrong order."], "caution": "The crystal's structure or ground state is in some doubt; see the notes after the results.", "values": {"plasma_frequency_eV": 2.8, "rms_fermi_velocity_1e5_m_per_s": 3.0, "resistivity_times_mean_free_path_1e-16_ohm_m2": 20.6, "lowest_plasma_frequency_eV": 2.32, "highest_plasma_frequency_eV": 3.55, "resistivity_times_mean_free_path_along_best_axis_1e-16_ohm_m2": 13.7, "resistivity_times_mean_free_path_along_worst_axis_1e-16_ohm_m2": 28.8}, "structure": {"cell": {"a": 2.802, "b": 13.387, "c": 4.252}, "sites": [["Fe", "4c", 0, 0.0581, 0.25], ["Ir", "4c", 0, 0.3959, 0.25], ["Zn", "4c", 0, 0.7262, 0.25]], "relaxed_in": "r²SCAN", "starting_structure": "a calculated one from the Alexandria database"}, "ground_state": {"method": "r²SCAN", "program": "dft", "energy_above_hull_meV_per_atom": 61, "magnetic_order": "antiferromagnetic"}, "notes_on_the_results": {"notes": ["The plasma frequency is 3.55 eV along c, 2.35 along a and 2.32 along b, with a root mean square of 2.80. On their own k-mesh, these sums have 0.44 states per eV and atom at the Fermi level.", "The resistivity times λ is 13.7 × 10⁻¹⁶ Ω m² along c, 26.1 along b and 28.8 along a, with a harmonic mean of 20.6.", "The remaining notes are on the crystal's structure and ground state.", "In its magnetic order, a distortion shifts atoms by up to 0.01 Å, which is averaged out in the structure that is given."]}, "run_times": {"this_property": ["r²SCAN single point with band energies, 12 runs (12 atoms, 576 k-points, spin-polarised): from 24 s (bands at 140 k-points) to 50 s (bands at 320 k-points) on 16 vCPUs, summing to 7.6 min.", "BoltzTraP2, band interpolation and Boltzmann transport, 4 runs (12 atoms): from 5 s (14 bands, 140 irreducible k-points) to 47 s (16 bands, 2,629 irreducible k-points) on 4 vCPUs (AMD EPYC), summing to 66 s.", "Together these used 2.1 vCPU-hours."]}}